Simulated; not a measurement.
{"material": "amorphous La₀.₇Lu₀.₃O₁.₅ on 4H-SiC", "family": "amorphous insulators on GaN and silicon carbide", "design": {"channel": "4H-SiC", "host": "La", "guest": "Lu", "share": 0.3, "nitrogen": 0}, "what": "one periodic stack of partly crystallised La₀.₇Lu₀.₃O₁.₅ and 4H-SiC(0001), with two interfaces", "formula": "La24Lu10C120H24O63Si120", "method": "Quenched from the melt with the learned potential PET-MAD, and partly relaxed in r²SCAN with the channel's inner planes held. The barriers use this stack's line-up, HSE06 edges for the channel, and dielectric-dependent PBE0 edges for the vibrating glass. The channel is two mirrored halves, whose backs are capped with hydrogen and face each other across a gap.", "check_against_measurements": {"summary": "Barriers for holes were compared with 18 photoemission values from three groups, mostly of simple oxides on GaN. A change of insulator within one group's values was 0.63 eV off, against 1.03 eV for predicting no change, but among the metal oxides alone it was hardly better than predicting no change. Barriers for electrons failed the same check (1.6 eV off, no better than no change), and oxynitrides, the interface's own dipole and the other properties are unchecked.", "properties": {"barrier for holes": {"bar": "missed, with an error in a change of 0.63 eV, where 0.5 was allowed and predicting no change gives 1.03", "least_change_taken_as_resolved": "0.65 eV"}}, "failed": {"barrier for electrons": "an error in a change of 1.63 eV, against a bar of 0.50 and 1.60 for predicting no change"}}, "known_limit": "Against 12 measured cases on GaN and SiC, ten of this method's conduction edges were within about 0.8 eV, as often high as low. MgO's was about 3 eV too low, and that of an oxide of Al and Ti 1.5 eV too high. So a change in the barrier for electrons between insulators was no better than predicting none.", "caveats": ["By our own rule, a cell is partly crystallised if its cations' strongest Bragg peak is over half a perfect crystal's. Glassy ones have 0.15 to 0.4 of it, and some lie between.", "The hybrid's gaps of these glasses can miss those of real films by about 2 eV either way. Silica's is 9.9 eV against a measured 8.9 (Afanas'ev and Stesmans, 2000), and MgO's barriers on GaN are 2.3 eV for holes and 0.1 for electrons, against a measured 1.2 and 2.8 (Supardan and colleagues, 2019)."], "quench_ps": 13.8, "partly_crystallised": true, "strongest_bragg_peak_of_the_cations": 0.558, "barriers_ev": {"electrons": -0.219, "holes": 2.279}, "r2scan_gap_at_one_k_point_ev": 1.697, "largest_force_left_ev_angstrom": 0.062, "structure_from_learned_potential": {"lattice_angstrom": [[9.228, 5.328, 0.0], [-9.228, 5.328, 0.0], [0.0, 0.0, 45.883]], "sites_fractional": [["Si", 0.0006, 0.4994, 0.598], ["Si", 0.1685, 0.8386, 0.5971], ["Si", 0.9941, 0.9999, 0.597], ["Si", 0.1678, 0.3333, 0.5894], ["Si", 0.3309, 0.6692, 0.5973], ["Si", 0.3359, 0.167, 0.5984], ["Si", 0.507, 0.4991, 0.5984], ["Si", 0.6637, 0.828, 0.5972], ["Si", 0.5025, 0.003, 0.6004], ["Si", 0.6695, 0.3358, 0.6001], ["Si", 0.841, 0.6708, 0.5952], ["Si", 0.8294, 0.1624, 0.5989], ["C", 0.1645, 0.6676, 0.5838], ["C", 0.3371, 0.0025, 0.5842], ["C", 0.1677, 0.166, 0.5838], ["C", 0.337, 0.5018, 0.5845], ["C", 0.4989, 0.8344, 0.5844], ["C", 0.5018, 0.3323, 0.5845], ["C", 0.6683, 0.6648, 0.5832], ["C", 0.8288, 0.9984, 0.5835], ["C", 0.6675, 0.1686, 0.5851], ["C", 0.8348, 0.4984, 0.5838], ["C", 0.0043, 0.8399, 0.5823], ["C", 0.9986, 0.3308, 0.5841], ["Si", 0.166, 0.6674, 0.5426], ["Si", 0.3348, 0.0006, 0.5429], ["Si", 0.167, 0.1657, 0.5417], ["Si", 0.335, 0.5011, 0.542], ["Si", 0.4998, 0.8345, 0.543], ["Si", 0.5011, 0.333, 0.543], ["Si", 0.6669, 0.6662, 0.5423], ["Si", 0.8317, 0.9992, 0.5425], ["Si", 0.6661, 0.1667, 0.5434], ["Si", 0.8331, 0.4991, 0.5427], ["Si", 0.0008, 0.8345, 0.542], ["Si", 0.9986, 0.3326, 0.5419], ["C", 0.1667, 0.5, 0.5288], ["C", 0.3333, 0.8333, 0.5288], ["C", 0.1667, 1.0, 0.5288], ["C", 0.3333, 0.3333, 0.5288], ["C", 0.5, 0.6667, 0.5288], ["C", 0.5, 0.1667, 0.5288], ["C", 0.6667, 0.5, 0.5288], ["C", 0.8333, 0.8333, 0.5288], ["C", 0.6667, 1.0, 0.5288], ["C", 0.8333, 0.3333, 0.5288], ["C", 0.0, 0.6667, 0.5288], ["C", 0.0, 0.1667, 0.5288], ["Si", 0.1667, 0.5, 0.4875], ["Si", 0.3333, 0.8333, 0.4875], ["Si", 0.1667, 1.0, 0.4875], ["Si", 0.3333, 0.3333, 0.4875], ["Si", 0.5, 0.6667, 0.4875], ["Si", 0.5, 0.1667, 0.4875], ["Si", 0.6667, 0.5, 0.4875], ["Si", 0.8333, 0.8333, 0.4875], ["Si", 0.6667, 1.0, 0.4875], ["Si", 0.8333, 0.3333, 0.4875], ["Si", 0.0, 0.6667, 0.4875], ["Si", 0.0, 0.1667, 0.4875], ["C", 0.1667, 0.6667, 0.4738], ["C", 0.3333, 0.0, 0.4738], ["C", 0.1667, 0.1667, 0.4738], ["C", 0.3333, 0.5, 0.4738], ["C", 0.5, 0.8333, 0.4738], ["C", 0.5, 0.3333, 0.4738], ["C", 0.6667, 0.6667, 0.4738], ["C", 0.8333, 0.0, 0.4738], ["C", 0.6667, 0.1667, 0.4738], ["C", 0.8333, 0.5, 0.4738], ["C", 0.0, 0.8333, 0.4738], ["C", 0.0, 0.3333, 0.4738], ["Si", 0.1667, 0.6667, 0.4326], ["Si", 0.3333, 0.0, 0.4326], ["Si", 0.1667, 0.1667, 0.4326], ["Si", 0.3333, 0.5, 0.4326], ["Si", 0.5, 0.8333, 0.4326], ["Si", 0.5, 0.3333, 0.4326], ["Si", 0.6667, 0.6667, 0.4326], ["Si", 0.8333, 0.0, 0.4326], ["Si", 0.6667, 0.1667, 0.4326], ["Si", 0.8333, 0.5, 0.4326], ["Si", 0.0, 0.8333, 0.4326], ["Si", 0.0, 0.3333, 0.4326], ["C", 1.0, 0.5, 0.419], ["C", 0.1667, 0.8333, 0.419], ["C", 0.0, 0.0, 0.419], ["C", 0.1667, 0.3333, 0.419], ["C", 0.3333, 0.6667, 0.419], ["C", 0.3333, 0.1667, 0.419], ["C", 0.5, 0.5, 0.419], ["C", 0.6667, 0.8333, 0.419], ["C", 0.5, 1.0, 0.419], ["C", 0.6667, 0.3333, 0.419], ["C", 0.8333, 0.6667, 0.419], ["C", 0.8333, 0.1667, 0.419], ["Si", 1.0, 0.5, 0.3778], ["Si", 0.1667, 0.8333, 0.3778], ["Si", 0.0, 0.0, 0.3778], ["Si", 0.1667, 0.3333, 0.3778], ["Si", 0.3333, 0.6667, 0.3778], ["Si", 0.3333, 0.1667, 0.3778], ["Si", 0.5, 0.5, 0.3778], ["Si", 0.6667, 0.8333, 0.3778], ["Si", 0.5, 1.0, 0.3778], ["Si", 0.6667, 0.3333, 0.3778], ["Si", 0.8333, 0.6667, 0.3778], ["Si", 0.8333, 0.1667, 0.3778], ["C", 0.1667, 0.6667, 0.364], ["C", 0.3333, 0.0, 0.364], ["C", 0.1667, 0.1667, 0.364], ["C", 0.3333, 0.5, 0.364], ["C", 0.5, 0.8333, 0.364], ["C", 0.5, 0.3333, 0.364], ["C", 0.6667, 0.6667, 0.364], ["C", 0.8333, 0.0, 0.364], ["C", 0.6667, 0.1667, 0.364], ["C", 0.8333, 0.5, 0.364], ["C", 0.0, 0.8333, 0.364], ["C", 0.0, 0.3333, 0.364], ["H", 0.1667, 0.6667, 0.3407], ["H", 0.3333, 0.0, 0.3407], ["H", 0.1667, 0.1667, 0.3407], ["H", 0.3333, 0.5, 0.3407], ["H", 0.5, 0.8333, 0.3407], ["H", 0.5, 0.3333, 0.3407], ["H", 0.6667, 0.6667, 0.3407], ["H", 0.8333, 0.0, 0.3407], ["H", 0.6667, 0.1667, 0.3407], ["H", 0.8333, 0.5, 0.3407], ["H", 0.0, 0.8333, 0.3407], ["H", 0.0, 0.3333, 0.3407], ["Si", 0.9986, 0.5014, 0.9992], ["Si", 0.1636, 0.8349, 0.9996], ["Si", 0.9937, 0.0025, 0.0001], ["Si", 0.1747, 0.3361, 1.0], ["Si", 0.3312, 0.6689, 0.999], ["Si", 0.3271, 0.1637, 0.9998], ["Si", 0.5044, 0.5124, 0.0003], ["Si", 0.6634, 0.8434, 0.0015], ["Si", 0.4976, 0.0031, 0.0004], ["Si", 0.6617, 0.3365, 0.9983], ["Si", 0.8331, 0.6702, 0.9998], ["Si", 0.8311, 0.171, 0.999], ["C", 0.1638, 0.6681, 0.0131], ["C", 0.3306, 0.0005, 0.0137], ["C", 0.1641, 0.1663, 0.014], ["C", 0.3352, 0.5055, 0.0138], ["C", 0.4944, 0.8358, 0.0144], ["C", 0.4958, 0.3365, 0.0124], ["C", 0.6698, 0.6755, 0.0141], ["C", 0.8316, 0.0067, 0.0143], ["C", 0.6647, 0.171, 0.0131], ["C", 0.8306, 0.5008, 0.0127], ["C", 0.9987, 0.8363, 0.0135], ["C", 0.0025, 0.3356, 0.0123], ["Si", 0.1662, 0.6669, 0.0545], ["Si", 0.3327, 0.9999, 0.0549], ["Si", 0.1662, 0.1665, 0.0549], ["Si", 0.3337, 0.5011, 0.0548], ["Si", 0.4986, 0.8335, 0.0551], ["Si", 0.4992, 0.3337, 0.0543], ["Si", 0.6674, 0.6682, 0.055], ["Si", 0.8333, 0.0015, 0.0551], ["Si", 0.6665, 0.1675, 0.0545], ["Si", 0.8328, 0.4999, 0.0544], ["Si", 0.9998, 0.8337, 0.0547], ["Si", 0.0005, 0.3336, 0.0542], ["C", 0.1667, 0.5, 0.0685], ["C", 0.3333, 0.8333, 0.0685], ["C", 0.1667, 1.0, 0.0685], ["C", 0.3333, 0.3333, 0.0685], ["C", 0.5, 0.6667, 0.0685], ["C", 0.5, 0.1667, 0.0685], ["C", 0.6667, 0.5, 0.0685], ["C", 0.8333, 0.8333, 0.0685], ["C", 0.6667, 1.0, 0.0685], ["C", 0.8333, 0.3333, 0.0685], ["C", 0.0, 0.6667, 0.0685], ["C", 0.0, 0.1667, 0.0685], ["Si", 0.1667, 0.5, 0.1098], ["Si", 0.3333, 0.8333, 0.1098], ["Si", 0.1667, 1.0, 0.1098], ["Si", 0.3333, 0.3333, 0.1098], ["Si", 0.5, 0.6667, 0.1098], ["Si", 0.5, 0.1667, 0.1098], ["Si", 0.6667, 0.5, 0.1098], ["Si", 0.8333, 0.8333, 0.1098], ["Si", 0.6667, 1.0, 0.1098], ["Si", 0.8333, 0.3333, 0.1098], ["Si", 0.0, 0.6667, 0.1098], ["Si", 0.0, 0.1667, 0.1098], ["C", 0.1667, 0.6667, 0.1235], ["C", 0.3333, 0.0, 0.1235], ["C", 0.1667, 0.1667, 0.1235], ["C", 0.3333, 0.5, 0.1235], ["C", 0.5, 0.8333, 0.1235], ["C", 0.5, 0.3333, 0.1235], ["C", 0.6667, 0.6667, 0.1235], ["C", 0.8333, 0.0, 0.1235], ["C", 0.6667, 0.1667, 0.1235], ["C", 0.8333, 0.5, 0.1235], ["C", 0.0, 0.8333, 0.1235], ["C", 0.0, 0.3333, 0.1235], ["Si", 0.1667, 0.6667, 0.1646], ["Si", 0.3333, 0.0, 0.1646], ["Si", 0.1667, 0.1667, 0.1646], ["Si", 0.3333, 0.5, 0.1646], ["Si", 0.5, 0.8333, 0.1646], ["Si", 0.5, 0.3333, 0.1646], ["Si", 0.6667, 0.6667, 0.1646], ["Si", 0.8333, 0.0, 0.1646], ["Si", 0.6667, 0.1667, 0.1646], ["Si", 0.8333, 0.5, 0.1646], ["Si", 0.0, 0.8333, 0.1646], ["Si", 0.0, 0.3333, 0.1646], ["C", 1.0, 0.5, 0.1782], ["C", 0.1667, 0.8333, 0.1782], ["C", 0.0, 0.0, 0.1782], ["C", 0.1667, 0.3333, 0.1782], ["C", 0.3333, 0.6667, 0.1782], ["C", 0.3333, 0.1667, 0.1782], ["C", 0.5, 0.5, 0.1782], ["C", 0.6667, 0.8333, 0.1782], ["C", 0.5, 1.0, 0.1782], ["C", 0.6667, 0.3333, 0.1782], ["C", 0.8333, 0.6667, 0.1782], ["C", 0.8333, 0.1667, 0.1782], ["Si", 1.0, 0.5, 0.2195], ["Si", 0.1667, 0.8333, 0.2195], ["Si", 0.0, 0.0, 0.2195], ["Si", 0.1667, 0.3333, 0.2195], ["Si", 0.3333, 0.6667, 0.2195], ["Si", 0.3333, 0.1667, 0.2195], ["Si", 0.5, 0.5, 0.2195], ["Si", 0.6667, 0.8333, 0.2195], ["Si", 0.5, 1.0, 0.2195], ["Si", 0.6667, 0.3333, 0.2195], ["Si", 0.8333, 0.6667, 0.2195], ["Si", 0.8333, 0.1667, 0.2195], ["C", 0.1667, 0.6667, 0.2332], ["C", 0.3333, 0.0, 0.2332], ["C", 0.1667, 0.1667, 0.2332], ["C", 0.3333, 0.5, 0.2332], ["C", 0.5, 0.8333, 0.2332], ["C", 0.5, 0.3333, 0.2332], ["C", 0.6667, 0.6667, 0.2332], ["C", 0.8333, 0.0, 0.2332], ["C", 0.6667, 0.1667, 0.2332], ["C", 0.8333, 0.5, 0.2332], ["C", 0.0, 0.8333, 0.2332], ["C", 0.0, 0.3333, 0.2332], ["H", 0.1667, 0.6667, 0.2566], ["H", 0.3333, 0.0, 0.2566], ["H", 0.1667, 0.1667, 0.2566], ["H", 0.3333, 0.5, 0.2566], ["H", 0.5, 0.8333, 0.2566], ["H", 0.5, 0.3333, 0.2566], ["H", 0.6667, 0.6667, 0.2566], ["H", 0.8333, 0.0, 0.2566], ["H", 0.6667, 0.1667, 0.2566], ["H", 0.8333, 0.5, 0.2566], ["H", 0.0, 0.8333, 0.2566], ["H", 0.0, 0.3333, 0.2566], ["O", 0.1497, 0.4277, 0.6829], ["O", 0.8297, 0.6378, 0.7415], ["La", 0.626, 0.4332, 0.8658], ["O", 0.8253, 0.1823, 0.9631], ["La", 0.463, 0.7105, 0.8711], ["O", 0.868, 0.685, 0.6295], ["O", 0.3289, 0.6729, 0.9635], ["O", 0.1257, 0.5539, 0.9035], ["O", 0.5372, 0.5734, 0.8966], ["O", 0.2819, 0.5255, 0.8439], ["O", 0.6781, 0.1785, 0.7057], ["O", 0.7233, 0.3786, 0.7759], ["Lu", 0.1323, 0.999, 0.6593], ["O", 0.5118, 0.013, 0.6363], ["O", 0.8356, 0.6715, 0.9639], ["La", 0.0449, 0.862, 0.7349], ["O", 0.268, 0.0294, 0.7835], ["La", 0.1793, 0.2696, 0.8553], ["O", 0.6688, 0.3432, 0.6361], ["La", 0.6794, 0.8575, 0.7938], ["O", 0.7199, 0.3023, 0.8381], ["O", 0.3899, 0.776, 0.6877], ["Lu", 0.6513, 0.1765, 0.9351], ["O", 0.3181, 0.6602, 0.6324], ["O", 0.6381, 0.8635, 0.7428], ["O", 0.5136, 0.9172, 0.9015], ["O", 0.1129, 0.0259, 0.8429], ["O", 0.8277, 0.1615, 0.6345], ["O", 0.0048, 0.4858, 0.6333], ["La", 0.996, 0.4851, 0.8607], ["O", 0.9973, 0.4987, 0.9632], ["O", 0.7278, 0.0975, 0.7859], ["O", 0.1449, 0.2809, 0.7994], ["Lu", 0.0942, 0.0597, 0.7944], ["O", 0.3118, 0.1473, 0.9639], ["La", 0.3849, 0.7421, 0.736], ["O", 0.928, 0.8579, 0.9084], ["O", 0.0024, 0.5929, 0.8124], ["O", 0.5197, 0.2233, 0.9019], ["La", 0.3987, 0.5645, 0.6669], ["La", 0.5254, 0.1872, 0.8015], ["O", 0.8234, 0.2641, 0.9026], ["Lu", 0.7949, 0.0934, 0.7352], ["La", 0.7086, 0.1037, 0.8635], ["O", 0.9346, 0.3227, 0.7449], ["La", 0.5011, 0.2096, 0.6725], ["O", 0.6563, 0.8638, 0.9667], ["O", 0.6236, 0.6978, 0.6915], ["O", 0.416, 0.2835, 0.8358], ["O", 0.4399, 0.9856, 0.8354], ["La", 0.3692, 0.4922, 0.7956], ["O", 0.5231, 0.5379, 0.9649], ["La", 0.3301, 0.0495, 0.872], ["O", 0.1997, 0.3372, 0.9646], ["Lu", 0.125, 0.0068, 0.9339], ["O", 0.9064, 0.1279, 0.6946], ["Lu", 0.3509, 0.8392, 0.9367], ["O", 0.1738, 0.8503, 0.6329], ["O", 0.9913, 0.0135, 0.6319], ["O", 0.9985, 0.0617, 0.7509], ["O", 0.6474, 0.3333, 0.9623], ["O", 0.2102, 0.1932, 0.9038], ["La", 0.9865, 0.655, 0.9271], ["O", 0.9109, 0.8433, 0.7976], ["O", 0.6063, 0.6083, 0.7788], ["La", 0.9196, 0.3257, 0.7946], ["O", 0.1871, 0.7649, 0.7517], ["O", 0.3665, 0.5077, 0.7393], ["O", 0.8748, 0.5944, 0.8801], ["O", 0.4938, 0.0081, 0.9642], ["O", 0.6539, 0.8129, 0.6324], ["Lu", 0.9249, 0.317, 0.6692], ["O", 0.3262, 0.1612, 0.6341], ["La", 0.2326, 0.8001, 0.8008], ["Lu", 0.7825, 0.4008, 0.7284], ["O", 0.2087, 0.8829, 0.9079], ["O", 0.9808, 0.9998, 0.9648], ["O", 0.1632, 0.8372, 0.9634], ["O", 0.9549, 0.2489, 0.8478], ["La", 0.1473, 0.2679, 0.7195], ["O", 0.027, 0.8103, 0.6871], ["O", 0.9044, 0.4913, 0.6893], ["O", 0.7076, 0.6134, 0.8329], ["La", 0.708, 0.7514, 0.9351], ["O", 0.2433, 0.1373, 0.696], ["O", 0.5132, 0.497, 0.6339], ["La", 0.4228, 0.3486, 0.9343], ["Lu", 0.8035, 0.6039, 0.7916], ["La", 0.7696, 0.606, 0.6705], ["O", 0.5982, 0.4137, 0.7064], ["La", 0.1433, 0.6752, 0.6675], ["O", 0.4063, 0.7287, 0.7907], ["Lu", 0.6044, 0.5929, 0.732], ["La", 0.0338, 0.3391, 0.9339], ["O", 0.6903, 0.8748, 0.8498], ["La", 0.8882, 0.8179, 0.8571], ["La", 0.6587, 0.95, 0.6681]]}, "structure_after_r2scan": {"lattice_angstrom": [[9.228, 5.328, 0.0], [-9.228, 5.328, 0.0], [0.0, 0.0, 45.883]], "sites_fractional": [["Si", 0.0006, 0.4987, 0.5987], ["Si", 0.1684, 0.8339, 0.5972], ["Si", 0.9944, 0.9988, 0.5972], ["Si", 0.1682, 0.3319, 0.5895], ["Si", 0.3315, 0.6661, 0.5969], ["Si", 0.3344, 0.1629, 0.5985], ["Si", 0.5071, 0.4951, 0.5968], ["Si", 0.661, 0.8241, 0.5971], ["Si", 0.5027, 0.9997, 0.6001], ["Si", 0.6681, 0.3328, 0.5997], ["Si", 0.8384, 0.672, 0.5961], ["Si", 0.8299, 0.1607, 0.5988], ["C", 0.1647, 0.6646, 0.5838], ["C", 0.3363, 0.999, 0.5843], ["C", 0.1674, 0.1645, 0.5837], ["C", 0.3372, 0.4995, 0.5839], ["C", 0.4982, 0.8322, 0.584], ["C", 0.5004, 0.3275, 0.5838], ["C", 0.6675, 0.6636, 0.5826], ["C", 0.8281, 0.9957, 0.5838], ["C", 0.6679, 0.1666, 0.585], ["C", 0.8344, 0.4991, 0.5847], ["C", 0.0044, 0.8377, 0.5828], ["C", 0.9988, 0.3301, 0.5844], ["Si", 0.1659, 0.6669, 0.5427], ["Si", 0.3348, 0.0, 0.5431], ["Si", 0.1671, 0.1656, 0.5418], ["Si", 0.3347, 0.5004, 0.5417], ["Si", 0.4995, 0.8341, 0.5429], ["Si", 0.5007, 0.3317, 0.5428], ["Si", 0.667, 0.6661, 0.5422], ["Si", 0.8313, 0.9985, 0.5427], ["Si", 0.6662, 0.1661, 0.5434], ["Si", 0.8333, 0.4997, 0.5431], ["Si", 0.0007, 0.8342, 0.5423], ["Si", 0.9987, 0.3326, 0.542], ["C", 0.1667, 0.5, 0.5288], ["C", 0.3333, 0.8333, 0.5288], ["C", 0.1667, 1.0, 0.5288], ["C", 0.3333, 0.3333, 0.5288], ["C", 0.5, 0.6667, 0.5288], ["C", 0.5, 0.1667, 0.5288], ["C", 0.6667, 0.5, 0.5288], ["C", 0.8333, 0.8333, 0.5288], ["C", 0.6667, 1.0, 0.5288], ["C", 0.8333, 0.3333, 0.5288], ["C", 0.0, 0.6667, 0.5288], ["C", 0.0, 0.1667, 0.5288], ["Si", 0.1667, 0.5, 0.4875], ["Si", 0.3333, 0.8333, 0.4875], ["Si", 0.1667, 1.0, 0.4875], ["Si", 0.3333, 0.3333, 0.4875], ["Si", 0.5, 0.6667, 0.4875], ["Si", 0.5, 0.1667, 0.4875], ["Si", 0.6667, 0.5, 0.4875], ["Si", 0.8333, 0.8333, 0.4875], ["Si", 0.6667, 1.0, 0.4875], ["Si", 0.8333, 0.3333, 0.4875], ["Si", 0.0, 0.6667, 0.4875], ["Si", 0.0, 0.1667, 0.4875], ["C", 0.1667, 0.6667, 0.4738], ["C", 0.3333, 0.0, 0.4738], ["C", 0.1667, 0.1667, 0.4738], ["C", 0.3333, 0.5, 0.4738], ["C", 0.5, 0.8333, 0.4738], ["C", 0.5, 0.3333, 0.4738], ["C", 0.6667, 0.6667, 0.4738], ["C", 0.8333, 0.0, 0.4738], ["C", 0.6667, 0.1667, 0.4738], ["C", 0.8333, 0.5, 0.4738], ["C", 0.0, 0.8333, 0.4738], ["C", 0.0, 0.3333, 0.4738], ["Si", 0.1667, 0.6667, 0.4326], ["Si", 0.3333, 0.0, 0.4326], ["Si", 0.1667, 0.1667, 0.4326], ["Si", 0.3333, 0.5, 0.4326], ["Si", 0.5, 0.8333, 0.4326], ["Si", 0.5, 0.3333, 0.4326], ["Si", 0.6667, 0.6667, 0.4326], ["Si", 0.8333, 0.0, 0.4326], ["Si", 0.6667, 0.1667, 0.4326], ["Si", 0.8333, 0.5, 0.4326], ["Si", 0.0, 0.8333, 0.4326], ["Si", 0.0, 0.3333, 0.4326], ["C", 1.0, 0.5, 0.419], ["C", 0.1667, 0.8333, 0.419], ["C", 0.0, 0.0, 0.419], ["C", 0.1667, 0.3333, 0.419], ["C", 0.3333, 0.6667, 0.419], ["C", 0.3333, 0.1667, 0.419], ["C", 0.5, 0.5, 0.419], ["C", 0.6667, 0.8333, 0.419], ["C", 0.5, 1.0, 0.419], ["C", 0.6667, 0.3333, 0.419], ["C", 0.8333, 0.6667, 0.419], ["C", 0.8333, 0.1667, 0.419], ["Si", 1.0, 0.5, 0.3778], ["Si", 0.1667, 0.8333, 0.3778], ["Si", 0.0, 0.0, 0.3778], ["Si", 0.1667, 0.3333, 0.3778], ["Si", 0.3333, 0.6667, 0.3778], ["Si", 0.3333, 0.1667, 0.3778], ["Si", 0.5, 0.5, 0.3778], ["Si", 0.6667, 0.8333, 0.3778], ["Si", 0.5, 1.0, 0.3778], ["Si", 0.6667, 0.3333, 0.3778], ["Si", 0.8333, 0.6667, 0.3778], ["Si", 0.8333, 0.1667, 0.3778], ["C", 0.1667, 0.6667, 0.364], ["C", 0.3333, 0.0, 0.364], ["C", 0.1667, 0.1667, 0.364], ["C", 0.3333, 0.5, 0.364], ["C", 0.5, 0.8333, 0.364], ["C", 0.5, 0.3333, 0.364], ["C", 0.6667, 0.6667, 0.364], ["C", 0.8333, 0.0, 0.364], ["C", 0.6667, 0.1667, 0.364], ["C", 0.8333, 0.5, 0.364], ["C", 0.0, 0.8333, 0.364], ["C", 0.0, 0.3333, 0.364], ["H", 0.1667, 0.6667, 0.3407], ["H", 0.3333, 0.0, 0.3407], ["H", 0.1667, 0.1667, 0.3407], ["H", 0.3333, 0.5, 0.3407], ["H", 0.5, 0.8333, 0.3407], ["H", 0.5, 0.3333, 0.3407], ["H", 0.6667, 0.6667, 0.3407], ["H", 0.8333, 0.0, 0.3407], ["H", 0.6667, 0.1667, 0.3407], ["H", 0.8333, 0.5, 0.3407], ["H", 0.0, 0.8333, 0.3407], ["H", 0.0, 0.3333, 0.3407], ["Si", 0.9994, 0.4976, 0.9993], ["Si", 0.1647, 0.8324, 0.9999], ["Si", 0.9945, 0.0005, 0.0001], ["Si", 0.1763, 0.3344, 0.0005], ["Si", 0.3313, 0.6659, 0.9995], ["Si", 0.3268, 0.1604, 0.0002], ["Si", 0.5044, 0.5096, 0.0004], ["Si", 0.6636, 0.8405, 0.0011], ["Si", 0.4986, 0.0011, 0.0008], ["Si", 0.6626, 0.3348, 0.9985], ["Si", 0.835, 0.6675, 0.9999], ["Si", 0.8319, 0.1683, 0.9995], ["C", 0.164, 0.6655, 0.0132], ["C", 0.3316, 0.9983, 0.0139], ["C", 0.1644, 0.164, 0.0142], ["C", 0.3362, 0.5038, 0.0141], ["C", 0.4955, 0.8339, 0.0143], ["C", 0.4962, 0.3341, 0.0123], ["C", 0.6708, 0.6732, 0.0137], ["C", 0.8317, 0.0037, 0.0142], ["C", 0.6655, 0.1694, 0.0131], ["C", 0.8317, 0.4984, 0.0127], ["C", 0.9998, 0.8348, 0.0133], ["C", 0.0034, 0.3331, 0.0126], ["Si", 0.1661, 0.6664, 0.0545], ["Si", 0.3327, 0.9993, 0.0549], ["Si", 0.1661, 0.1659, 0.055], ["Si", 0.3339, 0.5009, 0.0549], ["Si", 0.4988, 0.8332, 0.055], ["Si", 0.4991, 0.3332, 0.0543], ["Si", 0.6677, 0.6681, 0.0548], ["Si", 0.8332, 0.0009, 0.055], ["Si", 0.6665, 0.1672, 0.0546], ["Si", 0.8329, 0.4994, 0.0544], ["Si", 1.0, 0.8335, 0.0546], ["Si", 0.0008, 0.3331, 0.0544], ["C", 0.1667, 0.5, 0.0685], ["C", 0.3333, 0.8333, 0.0685], ["C", 0.1667, 1.0, 0.0685], ["C", 0.3333, 0.3333, 0.0685], ["C", 0.5, 0.6667, 0.0685], ["C", 0.5, 0.1667, 0.0685], ["C", 0.6667, 0.5, 0.0685], ["C", 0.8333, 0.8333, 0.0685], ["C", 0.6667, 1.0, 0.0685], ["C", 0.8333, 0.3333, 0.0685], ["C", 0.0, 0.6667, 0.0685], ["C", 0.0, 0.1667, 0.0685], ["Si", 0.1667, 0.5, 0.1098], ["Si", 0.3333, 0.8333, 0.1098], ["Si", 0.1667, 1.0, 0.1098], ["Si", 0.3333, 0.3333, 0.1098], ["Si", 0.5, 0.6667, 0.1098], ["Si", 0.5, 0.1667, 0.1098], ["Si", 0.6667, 0.5, 0.1098], ["Si", 0.8333, 0.8333, 0.1098], ["Si", 0.6667, 1.0, 0.1098], ["Si", 0.8333, 0.3333, 0.1098], ["Si", 0.0, 0.6667, 0.1098], ["Si", 0.0, 0.1667, 0.1098], ["C", 0.1667, 0.6667, 0.1235], ["C", 0.3333, 0.0, 0.1235], ["C", 0.1667, 0.1667, 0.1235], ["C", 0.3333, 0.5, 0.1235], ["C", 0.5, 0.8333, 0.1235], ["C", 0.5, 0.3333, 0.1235], ["C", 0.6667, 0.6667, 0.1235], ["C", 0.8333, 0.0, 0.1235], ["C", 0.6667, 0.1667, 0.1235], ["C", 0.8333, 0.5, 0.1235], ["C", 0.0, 0.8333, 0.1235], ["C", 0.0, 0.3333, 0.1235], ["Si", 0.1667, 0.6667, 0.1646], ["Si", 0.3333, 0.0, 0.1646], ["Si", 0.1667, 0.1667, 0.1646], ["Si", 0.3333, 0.5, 0.1646], ["Si", 0.5, 0.8333, 0.1646], ["Si", 0.5, 0.3333, 0.1646], ["Si", 0.6667, 0.6667, 0.1646], ["Si", 0.8333, 0.0, 0.1646], ["Si", 0.6667, 0.1667, 0.1646], ["Si", 0.8333, 0.5, 0.1646], ["Si", 0.0, 0.8333, 0.1646], ["Si", 0.0, 0.3333, 0.1646], ["C", 1.0, 0.5, 0.1782], ["C", 0.1667, 0.8333, 0.1782], ["C", 0.0, 0.0, 0.1782], ["C", 0.1667, 0.3333, 0.1782], ["C", 0.3333, 0.6667, 0.1782], ["C", 0.3333, 0.1667, 0.1782], ["C", 0.5, 0.5, 0.1782], ["C", 0.6667, 0.8333, 0.1782], ["C", 0.5, 1.0, 0.1782], ["C", 0.6667, 0.3333, 0.1782], ["C", 0.8333, 0.6667, 0.1782], ["C", 0.8333, 0.1667, 0.1782], ["Si", 1.0, 0.5, 0.2195], ["Si", 0.1667, 0.8333, 0.2195], ["Si", 0.0, 0.0, 0.2195], ["Si", 0.1667, 0.3333, 0.2195], ["Si", 0.3333, 0.6667, 0.2195], ["Si", 0.3333, 0.1667, 0.2195], ["Si", 0.5, 0.5, 0.2195], ["Si", 0.6667, 0.8333, 0.2195], ["Si", 0.5, 1.0, 0.2195], ["Si", 0.6667, 0.3333, 0.2195], ["Si", 0.8333, 0.6667, 0.2195], ["Si", 0.8333, 0.1667, 0.2195], ["C", 0.1667, 0.6667, 0.2332], ["C", 0.3333, 0.0, 0.2332], ["C", 0.1667, 0.1667, 0.2332], ["C", 0.3333, 0.5, 0.2332], ["C", 0.5, 0.8333, 0.2332], ["C", 0.5, 0.3333, 0.2332], ["C", 0.6667, 0.6667, 0.2332], ["C", 0.8333, 0.0, 0.2332], ["C", 0.6667, 0.1667, 0.2332], ["C", 0.8333, 0.5, 0.2332], ["C", 0.0, 0.8333, 0.2332], ["C", 0.0, 0.3333, 0.2332], ["H", 0.1667, 0.6667, 0.2566], ["H", 0.3333, 0.0, 0.2566], ["H", 0.1667, 0.1667, 0.2566], ["H", 0.3333, 0.5, 0.2566], ["H", 0.5, 0.8333, 0.2566], ["H", 0.5, 0.3333, 0.2566], ["H", 0.6667, 0.6667, 0.2566], ["H", 0.8333, 0.0, 0.2566], ["H", 0.6667, 0.1667, 0.2566], ["H", 0.8333, 0.5, 0.2566], ["H", 0.0, 0.8333, 0.2566], ["H", 0.0, 0.3333, 0.2566], ["O", 0.1847, 0.4146, 0.6812], ["O", 0.8487, 0.599, 0.7427], ["La", 0.6303, 0.4121, 0.8663], ["O", 0.8265, 0.1771, 0.9636], ["La", 0.4616, 0.6843, 0.8721], ["O", 0.8548, 0.6964, 0.6306], ["O", 0.3277, 0.6664, 0.964], ["O", 0.1284, 0.531, 0.9028], ["O", 0.5442, 0.554, 0.8973], ["O", 0.2967, 0.4953, 0.8441], ["O", 0.7047, 0.1443, 0.7051], ["O", 0.7416, 0.3415, 0.7762], ["Lu", 0.1239, 0.9784, 0.6591], ["O", 0.5142, 0.0076, 0.636], ["O", 0.8406, 0.6663, 0.9639], ["La", 0.0576, 0.8254, 0.7354], ["O", 0.2876, 0.0032, 0.7841], ["La", 0.1846, 0.2421, 0.8561], ["O", 0.6672, 0.3366, 0.6357], ["La", 0.6932, 0.8176, 0.7947], ["O", 0.7194, 0.2728, 0.8396], ["O", 0.4192, 0.7763, 0.6884], ["Lu", 0.6553, 0.1729, 0.936], ["O", 0.3202, 0.6514, 0.632], ["O", 0.6622, 0.8319, 0.7436], ["O", 0.5117, 0.8996, 0.9007], ["O", 0.1273, 0.9987, 0.8434], ["O", 0.8315, 0.1603, 0.6346], ["O", 0.0039, 0.4871, 0.6343], ["La", 0.9918, 0.4524, 0.8619], ["O", 0.9985, 0.4888, 0.9633], ["O", 0.7663, 0.0615, 0.786], ["O", 0.157, 0.2499, 0.7997], ["Lu", 0.1124, 0.03, 0.7945], ["O", 0.3103, 0.1399, 0.9643], ["La", 0.4106, 0.711, 0.736], ["O", 0.9305, 0.8416, 0.9087], ["O", 0.0198, 0.5641, 0.813], ["O", 0.5169, 0.2084, 0.9025], ["La", 0.4333, 0.5718, 0.6651], ["La", 0.5363, 0.1644, 0.8021], ["O", 0.8237, 0.2436, 0.9025], ["Lu", 0.8303, 0.0593, 0.7361], ["La", 0.7137, 0.0741, 0.8641], ["O", 0.9593, 0.2908, 0.745], ["La", 0.4987, 0.1762, 0.6712], ["O", 0.6551, 0.8574, 0.9661], ["O", 0.6485, 0.659, 0.6919], ["O", 0.4287, 0.2688, 0.8334], ["O", 0.4506, 0.9577, 0.8353], ["La", 0.3875, 0.4558, 0.7969], ["O", 0.5236, 0.5327, 0.9649], ["La", 0.3433, 0.0239, 0.8723], ["O", 0.2053, 0.3358, 0.9652], ["Lu", 0.1262, 0.9957, 0.9346], ["O", 0.9417, 0.1101, 0.6932], ["Lu", 0.3581, 0.8337, 0.9377], ["O", 0.172, 0.837, 0.633], ["O", 0.9943, 0.0157, 0.6321], ["O", 0.0261, 0.0341, 0.7494], ["O", 0.6489, 0.3304, 0.9622], ["O", 0.2042, 0.1865, 0.906], ["La", 0.9935, 0.6426, 0.9278], ["O", 0.9341, 0.8111, 0.7953], ["O", 0.6215, 0.5668, 0.7789], ["La", 0.9408, 0.2933, 0.7947], ["O", 0.2167, 0.7408, 0.7514], ["O", 0.3852, 0.4703, 0.7398], ["O", 0.8782, 0.5715, 0.8813], ["O", 0.4964, 0.0057, 0.9643], ["O", 0.6421, 0.8038, 0.6322], ["Lu", 0.9604, 0.3046, 0.6695], ["O", 0.3218, 0.1498, 0.6341], ["La", 0.2509, 0.7693, 0.8005], ["Lu", 0.8003, 0.36, 0.7285], ["O", 0.2123, 0.8685, 0.9078], ["O", 0.9832, 0.9984, 0.9645], ["O", 0.1662, 0.8329, 0.9634], ["O", 0.9615, 0.2193, 0.8485], ["La", 0.1782, 0.2476, 0.7183], ["O", 0.0374, 0.7859, 0.6872], ["O", 0.9343, 0.4663, 0.6916], ["O", 0.7241, 0.5923, 0.8326], ["La", 0.7101, 0.7413, 0.936], ["O", 0.2632, 0.1086, 0.6947], ["O", 0.5154, 0.4856, 0.6318], ["La", 0.4228, 0.3407, 0.9353], ["Lu", 0.8226, 0.5703, 0.7922], ["La", 0.7887, 0.5618, 0.6685], ["O", 0.6179, 0.3743, 0.7067], ["La", 0.1698, 0.6705, 0.668], ["O", 0.4259, 0.6974, 0.7907], ["Lu", 0.6233, 0.5509, 0.7318], ["La", 0.0357, 0.3197, 0.9345], ["O", 0.696, 0.8455, 0.8516], ["La", 0.8976, 0.7934, 0.8586], ["La", 0.683, 0.9548, 0.668]]}, "definitions": "The barrier for holes is the channel's valence edge less the insulator's, and that for electrons is the insulator's conduction edge less the channel's. By our own rule, the glass's valence edge passes over one filled level for every 20 anions, which in oxides usually puts it 0.2 to 0.7 eV under the highest, and with nitrogen can put it further. Its conduction edge passes over up to as many empty levels that are spread over fewer than ten atoms.", "run_times": ["r²SCAN and HSE06 on the channel's crystal (8 atoms): 8 s on 16 vCPUs (Intel Xeon).", "melt, quench and vibrations of the glass with PET-MAD, 6 runs (90 atoms): 1,186 to 3,933 s each on 4 vCPUs (AMD EPYC).", "r²SCAN relaxation of the glass in the DFT code, 6 runs (90 atoms): 345 to 924 s each on 16 vCPUs (AMD EPYC, Intel Xeon).", "levels of the glass in the DFT code, once with HSE06 and twice with dielectric-dependent PBE0, 6 runs (90 atoms): 463 to 1,477 s each on 16 vCPUs (Intel Xeon).", "melt and quench of the insulator on the channel with PET-MAD, 10 runs (265 atoms): 1,082 to 1,375 s each on 16 vCPUs (AMD EPYC).", "r²SCAN relaxation of the stack in the DFT code, 10 runs (361 atoms): 305 to 690 s each on 16 vCPUs (Intel Xeon)."]}